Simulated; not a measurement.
{"formula": "RbTlO", "space_group": "C2/m", "property": "refractive index and optical absorption", "method": {"name": "r²SCAN+rVV10 by independent particles, moved to HSE06's gap, without excitons, local fields, phonons or spin–orbit coupling", "program": "dft", "known_error": "In our tests on 54 crystals with direct gaps over 1.2 eV, it missed the refractive index measured below the gap by 3% on average, while Abbe numbers were about a quarter too high, and absorption near the edge was often only half the measured."}, "notes": ["If p, d or f levels of Tl form a band edge, spin–orbit coupling mixes them, which can brighten a weak or forbidden transition, though not one that parity forbids, and can shrink the spread between polarisations.", "The onsets share the error of HSE06's gap. In our tests on 150 semiconductors to which it gave 1 to 4 eV, HSE06 missed the measured gap by 0.3 eV on average, and was up to about 1 eV too narrow in ionic ones.", "Coordinates of k are in the reciprocal axes of the conventional cell.", "The remaining notes are on the crystal's structure and ground state.", "The gap in r²SCAN+rVV10 is typically 20 to 30% too narrow, by our tests."], "values": {"refractive_index_at_long_wavelengths": 2.18, "electronic_permittivity": 4.74, "refractive_index_at_589_nm": 2.35, "refractive_index_at_589_nm_by_polarisation": {"at 5° from c": 2.33, "nearly perpendicular to the bc plane": 2.34, "along b": 2.38}, "birefringence_at_long_wavelengths": 0.065, "birefringence_at_589_nm": 0.054, "abbe_number": null, "onset_of_direct_absorption_at_1_per_μm_eV": 2.61, "onset_above_band_gap_eV": 0.66, "onset_of_direct_absorption_at_10_per_μm_eV": 3.3, "direct_absorption_at_589_nm_per_μm": 0, "efficiency_of_an_ideal_solar_cell_0.5_μm_thick_by_direct_absorption_percent": 7.1}, "structure": {"cell": {"a": 13.405, "b": 3.645, "c": 6.361, "beta": 106.72}, "sites": [["Rb", "4i", 0.1239, 0, 0.3442], ["Tl", "4i", 0.3579, 0, 0.1476], ["O", "4i", 0.2489, 0, 0.7896]], "relaxed_in": "r²SCAN+rVV10", "starting_structure": "a calculated one from the Materials Project"}, "ground_state": {"method": "r²SCAN+rVV10", "program": "dft", "energy_above_hull_meV_per_atom": 0, "magnetic_order": "none"}, "notes_on_the_results": {"notes": ["Every transition is moved up by 0.56 eV, which makes the least direct gap 2.59 eV, as in HSE06. The band gap in HSE06 is 1.96 eV, and without phonons nothing is absorbed between the two.", "The transition across r²SCAN+rVV10's least direct gap, at a point near k = (1.23, 0, −0.39), is weak: its Kane energy 2|p|²/m is 0.84 eV, as a mean over polarisations. No transition at that point up to 3.0 eV higher has a mean Kane energy of 1 eV.", "Some polarisation reaches 1 per μm at 2.59 eV, and at 3.07 eV all of them do, a spread of 0.47 eV. The first polarisation lies perpendicular to the bc plane and the last along b, 90° apart.", "Up to 10 eV, the mean ε₂, smoothed by 0.1 eV, has peaks of 5.9 at 4.1 eV and 5.5 at 5.7 eV.", "The mean index rises by 0.2088 from 656 to 486 nm, for an Abbe number of 6.5, which doesn't count, since the crystal absorbs at or near those wavelengths.", "Sunlight (AM1.5G) offers 15.6 mA/cm² above the band gap of 1.96 eV, of which a film 500 nm thick on a mirror, with no reflection at its front, absorbs 4.8 by direct transitions. With only the radiative loss of a perfect absorber with that gap, a film's efficiency would be 7.1%. With so indirect a gap a real film also absorbs with a phonon's help, as silicon does, and could be far more efficient."]}, "run_times": {"this_property": ["HSE06 single point with band energies (6 atoms, 80 k-points, bands at 6 k-points): 9 s on 16 vCPUs (AMD EPYC 9R45).", "r²SCAN+rVV10 single point with independent-particle optics (6 atoms, 135 k-points, 56 bands, k·p interpolation between the k-points): 39 s on 4 vCPUs (Intel Xeon).", "r²SCAN+rVV10 single point with independent-particle optics (6 atoms, 135 k-points, 1 k-point for the optics, 12 empty bands): 22 s on 4 vCPUs (Intel Xeon).", "Together these used 6.5 vCPU-minutes."]}}